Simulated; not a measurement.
{"formula": "Ba2ScAlO5", "space_group": "Cm", "property": "relaxed structure and formation energy", "method": {"name": "r²SCAN", "program": "dft", "known_error": "On oxides and halides in our tests, it missed measured formation enthalpies by 0.07 eV per atom and volumes by 1% on average. Its competing phases and elements may have used any of our builds. Put on one zero, their energies agreed within 0.13 meV per atom in nine of ten, but about one magnetic run in fifty ended in another state."}, "notes": ["A learned potential took the relaxation's first steps, and DFT finished it. No distortion of lower symmetry was looked for, except any that an order of spins or orbitals brings, so the crystal may be unstable against one.", "The hull is built from a list of measured and predicted phases of these elements, in the same method. Most of those were relaxed by a learned potential and then loosely by DFT, which in a few left the potential's cell as it was.", "In our tests the cohesive energies of 22 transition metals missed by 0.4 eV per atom on average, and a compound carries its elements' errors in proportion.", "A label such as Ba1 counts that element's sites, in the structure's order.", "The formation energy is relative to bcc Ba, hcp Sc (ferromagnetic in r²SCAN, unlike the real metal; the moments lower that metal by about 40 meV per Sc atom), fcc Al and O₂ molecules.", "Our list of phases has no other structure of this formula, so none was compared.", "The relaxed crystal is itself among the listed phases, one from the Materials Project.", "The gap in r²SCAN is typically 20 to 30% too narrow, by our tests."], "structure": {"cell": {"a": 10.069, "b": 5.774, "c": 14.472, "beta": 90.61}, "sites": [["Ba", "2a", 0, 0, 0], ["Ba", "2a", 0.0024, 0, 0.2993], ["Ba", "2a", 0.3193, 0, 0.1497], ["Ba", "2a", 0.3504, 0, 0.658], ["Ba", "2a", 0.667, 0, 0.8343], ["Ba", "2a", 0.6768, 0, 0.4601], ["Sc", "2a", 0.008, 0, 0.5373], ["Sc", "2a", 0.3309, 0, 0.9075], ["Sc", "2a", 0.3377, 0, 0.3909], ["Al", "2a", 0.6447, 0, 0.0516], ["Al", "2a", 0.647, 0, 0.2439], ["Al", "2a", 0.9906, 0, 0.7732], ["O", "2a", 0.1653, 0, 0.7881], ["O", "2a", 0.1976, 0, 0.5095], ["O", "2a", 0.489, 0, 0.9925], ["O", "2a", 0.4933, 0, 0.3026], ["O", "2a", 0.9226, 0, 0.6606], ["O", "4b", 0.1182, 0.2871, 0.1475], ["O", "4b", 0.2372, 0.2665, 0.9845], ["O", "4b", 0.242, 0.2673, 0.311], ["O", "4b", 0.4252, 0.2499, 0.8236], ["O", "4b", 0.4386, 0.2415, 0.4714]], "relaxed_in": "r²SCAN", "before_relaxation": {"source": "a calculated one from the Alexandria database", "space_group": "Cm", "cell": {"a": 10.19, "b": 5.829, "c": 14.655, "beta": 90.45}, "sites": [["Ba", "2a", 0, 0, 0], ["Ba", "2a", 0.0005, 0, 0.3007], ["Ba", "2a", 0.3173, 0, 0.1509], ["Ba", "2a", 0.3468, 0, 0.6598], ["Ba", "2a", 0.6663, 0, 0.8358], ["Ba", "2a", 0.6739, 0, 0.4602], ["Sc", "2a", 0.0056, 0, 0.5374], ["Sc", "2a", 0.3315, 0, 0.9093], ["Sc", "2a", 0.3363, 0, 0.3915], ["Al", "2a", 0.6439, 0, 0.0526], ["Al", "2a", 0.645, 0, 0.2446], ["Al", "2a", 0.9892, 0, 0.7737], ["O", "2a", 0.1633, 0, 0.7888], ["O", "2a", 0.1946, 0, 0.5099], ["O", "2a", 0.489, 0, 0.9929], ["O", "2a", 0.4915, 0, 0.3035], ["O", "2a", 0.9232, 0, 0.6611], ["O", "4b", 0.1168, 0.2874, 0.1483], ["O", "4b", 0.2369, 0.266, 0.9856], ["O", "4b", 0.2404, 0.2669, 0.3114], ["O", "4b", 0.4235, 0.2498, 0.8241], ["O", "4b", 0.436, 0.2422, 0.4717]]}}, "values": {"formation_energy_eV_per_atom": -3.283, "energy_above_hull_meV_per_atom": 71, "cohesive_energy_eV_per_atom": 6.16, "band_gap_eV": 2.36, "gap_is_direct": true, "least_direct_gap_eV": 2.36, "density_g_per_cm3": 5.05, "volume_Å3_per_atom": 15.58, "magnetic_order": "none", "dimensions_of_bonding": 3, "is_polar": true, "nearest_neighbours_Å": {"Al–O": 1.75, "Sc–O": 1.9, "Ba–O": 2.62}, "neighbours": {"Ba1, Ba2 and Ba3": "10 O at 2.62 to 3.25 Å [more O from 3.51 Å]", "Ba4": "8 O at 2.63 to 3.17 Å", "Ba5": "10 O (9 at 2.65 to 2.98 and 1 at 3.62 Å), 4 Al (1 at 3.16, 1 at 3.38 and 2 at 3.50 Å) and 3 Sc (2 at 3.48 and 1 at 3.56 Å)", "Ba6": "9 O at 2.63 to 3.03 Å", "Sc1": "4 O (2 at 1.90, 1 at 1.95 and 1 at 1.99 Å) [ScO₄ tetrahedron, angles 104 to 128°]", "Sc2": "6 O (5 at 2.00 to 2.13 and 1 at 2.39 Å) [ScO₆ octahedron, uneven bonds, angles 84 to 94°]", "Sc3": "6 O at 2.03 to 2.23 Å [ScO₆ octahedron, angles 83 to 97°]", "Al1 and Al2": "5 O at 1.77 to 1.91 Å [AlO₅ square pyramid]", "Al3": "4 O (2 at 1.75, 1 at 1.76 and 1 at 1.77 Å) [AlO₄ tetrahedron, angles 104 to 119°]", "O1": "1 Al at 1.77 Å, 1 Sc at 2.39 Å and 3 Ba (1 at 2.66 and 2 at 2.96 Å)", "O2": "2 Sc at 1.95 and 2.23 Å (142° apart) and 3 Ba (1 at 2.63 and 2 at 2.98 Å)", "O3, O4, O7, O8 and O9": "1 Al at 1.75 to 1.91 Å, 1 Sc at 2.00 to 2.15 Å (Al–O–Sc 167 to 177°) and 4 Ba at 2.63 to 3.02 Å", "O5": "1 Al at 1.76 Å, 1 Sc at 1.99 Å (Al–O–Sc 132°) and 3 Ba (2 at 2.98 and 1 at 3.62 Å)", "O6": "2 Al at 1.88 Å (96° apart) and 4 Ba (1 at 2.62 and 3 at 2.94 to 3.25 Å)", "O10": "2 Sc at 1.90 and 2.08 Å (170° apart) and 4 Ba at 2.78 to 3.17 Å"}, "shortest_distances_of_other_pairs_Å": {"Al–Al": 2.78, "Ba–Al": 3.14, "Sc–Al": 3.42, "Ba–Sc": 3.45, "Ba–Ba": 3.86, "Sc–Sc": 3.96}, "lowest_mixture_of_other_formulas": [{"formula": "Ba6Sc2Al4O15", "space_group": "P2/c", "share_of_atoms": 0.5, "formation_energy_eV_per_atom": -3.318, "structure_is_by_analogy": true}, {"formula": "Ba7Sc6Al2O19", "space_group": "P6_3/mmc", "share_of_atoms": 0.42, "formation_energy_eV_per_atom": -3.445, "structure_is_from": "the Materials Project"}, {"formula": "Ba4Al2O7", "space_group": "Cmce", "share_of_atoms": 0.08, "formation_energy_eV_per_atom": -3.105, "structure_is_from": "the Materials Project"}], "energy_above_that_mixture_meV_per_atom": 71}, "notes_on_the_results": {"notes": ["Through its 8 to 10 O, each Ba shares faces with 2 to 6 Ba, 2 to 3 Sc and 0 to 2 Al, edges with 0 to 4 Ba, 0 to 3 Sc and 0 to 4 Al, and corners with 6 to 10 Ba, 0 to 1 Sc and 0 to 2 Al. Through its 4 O, Sc1 shares edges with 6 Ba, and corners with 2 Ba, 3 Sc (Sc–O–Sc 142 to 170°) and 1 Al. Through its 6 O, Sc2 shares faces with 7 Ba, an edge with 1 Ba, and corners with 6 Al. Through its 6 O, Sc3 shares faces with 7 Ba, an edge with 1 Ba, and corners with 3 Sc (Sc–O–Sc 142 to 170°) and 3 Al. Through their 5 O, Al1 and Al2 each share faces with 4 Ba, edges with 3 Ba and 1 Al, and corners with 2 Ba and 3 Sc. Through its 4 O, Al3 shares a face with 1 Ba, edges with 5 Ba, and corners with 1 Ba and 4 Sc.", "No moments survive from a start with parallel spins.", "The band gap is direct, at Γ."]}, "run_times": {"relaxation_and_ground_state": ["The learned potential PET-MAD, first guess at the structure, which DFT may not use (27 atoms): 18 s on 4 vCPUs (AMD EPYC).", "r²SCAN single point, 2 runs (27 atoms): 11 s (24 k-points, spin-polarised) and 37 s (120 k-points) on 16 vCPUs.", "r²SCAN relaxation (27 atoms, 24 k-points, 8 steps): 17 s on 16 vCPUs (AMD EPYC).", "r²SCAN single point with band energies (27 atoms, 24 k-points, bands at 49 k-points): 20 s on 16 vCPUs (AMD EPYC).", "r²SCAN single point with band energies (27 atoms, 24 k-points, bands at 5 k-points): 22 s on 4 vCPUs (AMD EPYC).", "Together these used 25 vCPU-minutes."]}}